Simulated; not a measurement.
{"formula": "La8Ni2Ru", "space_group": "C2/m", "property": "Bader charges", "method": {"name": "r²SCAN, with Bader's analysis of the density", "program": "our DFT code", "known_error": "In our tests on over 100 crystals, our DFT code's and VASP's mean charges of an element differed by 0.01 e in the median, and by about 0.3 e at most, in perchlorates, where our DFT code's match a calculation with all the electrons."}, "notes": ["Sites are numbered by element in the order of the structure's list, and are given only where an element's atoms differ by 0.05 e or more.", "A Bader charge is not an oxidation state: in a salt it's usually smaller, and in an alloy it also counts how the atoms share the space.", "Our own script averages the atoms' charges, and gives any maximum of the density on a bond between two like atoms of a non-metal or metalloid to those atoms.", "Electrons between the atoms, as in an electride, count as an atom's unless the density has a maximum there."], "caution": "The crystal's structure or ground state is in some doubt; see the notes after the results.", "structure": {"cell": {"a": 12.977, "b": 7.423, "c": 7.426, "beta": 91.93}, "sites": [["La", "4i", 0.2082, 0, 0.8918], ["La", "4i", 0.2811, 0, 0.4093], ["La", "8j", 0.0333, 0.2585, 0.2606], ["Ni", "4i", 0.0985, 0, 0.5583], ["Ru", "2a", 0, 0, 0]], "relaxed_in": "r²SCAN", "starting_structure": "a calculated one from the Alexandria database"}, "values": {"mean_charges_e": {"La": 0.58, "Ni": -1.42, "Ru": -1.81}, "charges_of_unlike_sites_e": {"La1": 0.63, "La2": 0.45, "La3": 0.62}, "mean_basin_volumes_Å3": {"La": 34.8, "Ni": 24.6, "Ru": 29.8}}, "ground_state": {"method": "r²SCAN", "program": "our DFT code", "energy_above_hull_meV_per_atom": 84, "magnetic_order": "ferromagnetic"}, "notes_on_the_results": {"notes": ["The remaining notes are on the crystal's structure and ground state.", "DFT often gives a metal weak moments that the real one lacks, so this one's may not be real."]}, "run_times": {"this_property": ["Our DFT code, r²SCAN single point with Bader charges (11 atoms, 288 k-points, spin-polarised): 3.8 min on 16 vCPUs (AMD EPYC)."]}}